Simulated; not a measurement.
{"formula": "TlH2PO4", "space_group": "P2_1/c", "property": "surface energy and band edges", "of": {"face": "(1 0 -2)", "termination": "half a plane of Tl2H, with O at 0.93 Å beneath it as cut"}, "method": {"name": "r²SCAN on a slab, with HSE06 for the band edges that are marked so", "program": "dft", "known_error": "In our tests on ten faces, ionisation energies were on average 0.4 eV off in HSE06 and 0.8 in r²SCAN, and up to 1.1 and 1.7 too low (MgO), and seven faces' affinities 0.3 and 0.4 eV off on average, and up to 0.9 and 1.2; the surface energy is untested."}, "notes": ["The band edges are the crystal's own, and leave out the face's states in the gap.", "The cut leaves half of one plane on each side, and a face that ends in a whole plane can have very different values.", "The cut breaks 16.7 Tl–O (2.82 to 3.15 Å) and 2.4 H–O (1.20 Å) bonds per nm², besides 2.4 Tl–O (3.38 Å) contacts, for the two new faces together.", "The slab is bare and stoichiometric. A learned potential (PET-OMat) chose its cut and starting positions, from which r²SCAN relaxed it, with its middle held. A reconstruction may have been missed.", "The remaining notes are on the crystal's structure and ground state.", "The gap in r²SCAN is typically 20 to 30% too narrow, by our tests.", "With spin–orbit coupling a gap in r²SCAN is usually too narrow, so it needn't be nearer the real one than the gap without."], "caution": "Some of these results are doubtful; see the notes after them.", "values": {"surface_energy_J_per_m2": null, "ionisation_energy_eV": 6.17, "electron_affinity_eV": 1.45, "ionisation_energy_hse06_eV": 6.64, "electron_affinity_hse06_eV": 1.12, "gap_at_face_eV": 4.22, "empty_surface_states_below_conduction_bottom_eV": 0.5, "tensile_surface_stress_averaged_over_directions_N_per_m": -0.1, "outer_atoms_move_out_from_slab_middle_A": {"Tl": {"least": -0.37, "greatest": -0.18}, "H": -0.37}}, "structure": {"cell": {"a": 6.49, "b": 4.51, "c": 14.058, "beta": 92.95}, "sites": [["Tl", "4e", 0.231, 0.0166, 0.3712], ["H", "2a", 0, 0, 0], ["H", "2b", 0.5, 0, 0], ["H", "4e", 0.2634, 0.5264, 0.1827], ["P", "4e", 0.2642, 0.5155, 0.6207], ["O", "4e", 0.1182, 0.6589, 0.5438], ["O", "4e", 0.162, 0.2275, 0.1761], ["O", "4e", 0.3341, 0.7287, 0.192], ["O", "4e", 0.4599, 0.102, 0.0755]], "relaxed_in": "r²SCAN", "starting_structure": "a calculated one from the Materials Project", "slab": {"atoms": 160, "thickness_A": 24.4, "surface_cell": {"a": 4.51, "b": 18.64, "gamma": 90.0}}}, "ground_state": {"method": "r²SCAN", "program": "dft", "energy_above_hull_meV_per_atom": 6, "magnetic_order": "none"}, "notes_on_the_results": {"notes": ["Relaxed in a learned potential, the crystal would itself distort in this face's cell. That may have lowered the surface energy by up to 0.03 J/m², so it isn't given as a value. The slab's free planes may have distorted too, so its other values are less sure.", "The values leave out spin–orbit coupling, which takes the crystal's gap from 4.72 to 4.46 eV, and can move both band edges.", "The remaining notes are on the crystal's structure and ground state.", "The crystal lies 6 meV per atom above another structure of this formula, a measured one (COD 2103432) in space group P-1."]}, "run_times": {"this_property": ["The learned potential PET-OMat, first guess at the structure, which DFT may not use (32 atoms): 10 s on 4 vCPUs (AMD EPYC).", "The learned potential PET-OMat, screening and relaxations of candidate slabs, 3 runs (at most 128 atoms): from 4.6 min (1 face) to 22 min (14 faces) on 16 vCPUs (AMD EPYC), summing to 36 min.", "r²SCAN relaxation in a fixed cell, 8 runs (cell with vacuum): from 22 s (64 atoms, 12 k-points, 8 steps) to 2.8 min (192 atoms, 4 k-points, 10 steps) on 16 vCPUs, summing to 12 min.", "r²SCAN single point, 15 runs: from 8 s (32 atoms, 40 k-points) to 3.2 min (192 atoms, 6 k-points, cell with vacuum) on 16 vCPUs (Intel Xeon), summing to 14 min.", "r²SCAN single point, 2 runs (cell with vacuum): 21 s (32 atoms, 6 k-points) and 36 s (64 atoms, 3 k-points) on 4 vCPUs (Intel Xeon).", "r²SCAN single point with band energies, 4 runs (cell with vacuum): from 64 s (64 atoms, 20 k-points, bands at 22 k-points) to 5.8 min (192 atoms, 6 k-points, bands at 12 k-points) on 16 vCPUs (Intel Xeon), summing to 11 min.", "r²SCAN single point with band energies, 2 runs (32 atoms, bands at 1 k-point): 16 s (12 k-points) and 24 s (30 k-points) on 4 vCPUs (Intel Xeon).", "HSE06 single point with band energies (32 atoms, 12 k-points, bands at 3 k-points): 22 s on 16 vCPUs (Intel Xeon).", "HSE06 single point, 4 runs (cell with vacuum): from 34 s (32 atoms, 6 k-points) to 2.6 min (128 atoms, 2 k-points) on 16 vCPUs (Intel Xeon), summing to 5.7 min.", "Together these used 21 vCPU-hours.", "These runs were for 4 cuts of its faces together."]}}